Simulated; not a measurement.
{"formula": "Sr2MgPt3As4", "space_group": "P-4m2", "property": "plasma frequency and Fermi velocity", "method": {"name": "r²SCAN", "program": "The DFT code and BoltzTraP2 26.3.1", "known_error": "In our tests on 28 metals, its plasma frequencies missed the measured ones by 13% in the median and were mostly too high, most of all in the magnets Fe and FeSn, at 1.7 and 2.6 times the measured."}, "notes": ["BoltzTraP2 interpolated the bands from 654 irreducible k-points. The sums over the Fermi surface are at 300 K, without spin–orbit coupling. The plasma frequency is Drude's, unscreened. All electrons are taken to have one mean free path λ, which isn't calculated. Correlations that make electrons heavier are left out."], "structure": {"cell": {"a": 4.437, "c": 10.43}, "sites": [["Sr", "2g", 0, 0.5, 0.2609], ["Mg", "1a", 0, 0, 0], ["Pt", "1b", 0.5, 0.5, 0], ["Pt", "2g", 0, 0.5, 0.6141], ["As", "1c", 0.5, 0.5, 0.5], ["As", "1d", 0, 0, 0.5], ["As", "2g", 0, 0.5, 0.857]], "relaxed_in": "r²SCAN", "starting_structure": "a calculated one from the Alexandria database"}, "values": {"plasma_frequency_eV": 3.83, "rms_fermi_velocity_1e5_m_per_s": 7.04, "resistivity_times_mean_free_path_1e-16_ohm_m2": 24.3, "lowest_plasma_frequency_eV": 2.44, "highest_plasma_frequency_eV": 4.36, "resistivity_times_mean_free_path_along_best_axis_1e-16_ohm_m2": 19.1, "resistivity_times_mean_free_path_along_worst_axis_1e-16_ohm_m2": 54.2}, "ground_state": {"method": "r²SCAN", "program": "dft", "energy_above_hull_meV_per_atom": 90, "magnetic_order": "none"}, "notes_on_the_results": {"notes": ["The plasma frequency is 4.36 eV in the ab plane and 2.44 along c, with a root mean square of 3.83. On their own k-mesh, these sums have 0.23 states per eV and atom at the Fermi level.", "The resistivity times λ is 19.1 × 10⁻¹⁶ Ω m² in the ab plane and 54.2 along c, with a harmonic mean of 24.3."]}, "run_times": {"this_property": ["r²SCAN single point with band energies (10 atoms, 256 k-points, bands at 50 k-points): 40 s on 4 vCPUs (AMD EPYC).", "r²SCAN single point with band energies, 6 runs (10 atoms, 256 k-points): from 17 s (bands at 105 k-points) to 41 s (bands at 320 k-points) on 16 vCPUs (AMD EPYC), summing to 2.9 min.", "BoltzTraP2, band interpolation and Boltzmann transport, 4 runs (10 atoms): from 4 s (4 bands, 50 irreducible k-points) to 6 s (5 bands, 654 irreducible k-points) on 4 vCPUs (Intel Xeon), summing to 20 s.", "Together these used 50 vCPU-minutes."]}}